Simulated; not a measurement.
{"formula": "LiCa4B3N6", "space_group": "Im-3m", "property": "surface energy and band edges", "of": {"face": "(1 0 0)", "termination": "half a plane of Ca, with N at 0.44 Å beneath it as cut"}, "method": {"name": "r²SCAN on a slab, with HSE06 for the band edges that are marked so", "program": "dft", "known_error": "In our tests on ten faces, ionisation energies were on average 0.4 eV off in HSE06 and 0.8 in r²SCAN, and up to 1.1 and 1.7 too low (MgO), and seven faces' affinities 0.3 and 0.4 eV off on average, and up to 0.9 and 1.2; the surface energy is untested."}, "notes": ["The band edges are the crystal's own, and leave out the face's states in the gap.", "The cut leaves half of one plane on each side, and a face that ends in a whole plane can have very different values.", "The cut breaks 23.9 Ca–N (2.54 Å) and 4.0 Li–N (2.21 Å) bonds per nm², for the two new faces together.", "The slab is bare and stoichiometric. A learned potential (PET-OMat) chose its cut and starting positions, from which r²SCAN relaxed it, with its middle held. A reconstruction may have been missed.", "The remaining notes are on the crystal's structure and ground state.", "The gap in r²SCAN is typically 20 to 30% too narrow, by our tests."], "caution": "Some of these results are doubtful; see the notes after them.", "structure": {"cell": {"a": 7.085}, "sites": [["Li", "2a", 0, 0, 0], ["Ca", "8c", 0.25, 0.25, 0.25], ["B", "6b", 0, 0.5, 0.5], ["N", "12e", 0.312, 0, 0]], "relaxed_in": "r²SCAN", "starting_structure": "a measured one from the Crystallography Open Database", "slab": {"atoms": 70, "thickness_A": 17.7, "surface_cell": {"a": 7.09, "b": 7.09, "gamma": 90.0}}}, "values": {"surface_energy_J_per_m2": 1.34, "ionisation_energy_eV": 2.26, "electron_affinity_eV": -0.47, "ionisation_energy_hse06_eV": 2.68, "electron_affinity_hse06_eV": -0.67, "gap_at_face_eV": 1.51, "empty_surface_states_below_conduction_bottom_eV": 1.23, "tensile_surface_stress_averaged_over_directions_N_per_m": -0.2, "outer_atoms_move_out_from_slab_middle_A": {"Ca": -0.38}}, "ground_state": {"method": "r²SCAN", "program": "dft", "energy_above_hull_meV_per_atom": 0, "magnetic_order": "none"}, "notes_on_the_results": {"notes": ["The lowest of the face's empty states lies only 0.75 eV under the vacuum level, and so may reach well outside the face."]}, "run_times": {"this_property": ["The learned potential PET-OMat, first guess at the structure, which DFT may not use (14 atoms): 8 s on 4 vCPUs (AMD EPYC).", "The learned potential PET-OMat, screening and relaxations of candidate slabs, 5 runs (at most 128 atoms): from 2.9 min (1 face) to 5.6 min (8 faces) on 16 vCPUs, summing to 20 min.", "r²SCAN single point, 12 runs: from 15 s (70 atoms, 9 k-points, cell with vacuum) to 6.8 min (112 atoms, 64 k-points, cell with vacuum) on 16 vCPUs, summing to 23 min.", "r²SCAN single point, 5 runs: from 6 s (14 atoms, 80 k-points) to 24 s (42 atoms, 9 k-points, cell with vacuum) on 4 vCPUs (AMD EPYC), summing to 85 s.", "r²SCAN single point, 4 runs (14 atoms): from 4 s (63 k-points) to 2.6 min (1,260 k-points) on 4 vCPUs, summing to 3.9 min.", "r²SCAN single point (14 atoms, 1,242 k-points): 45 s on 16 vCPUs (AMD EPYC).", "r²SCAN relaxation in a fixed cell, 4 runs (9 k-points, cell with vacuum): from 17 s (42 atoms, 5 steps) to 2.0 min (112 atoms, 8 steps) on 16 vCPUs (AMD EPYC), summing to 3.4 min.", "r²SCAN single point with band energies, 2 runs (9 k-points, cell with vacuum): 29 s (70 atoms, bands at 10 k-points) and 1.9 min (112 atoms, bands at 15 k-points) on 16 vCPUs (AMD EPYC).", "r²SCAN single point with band energies, 2 runs (14 atoms, bands at 1 k-point): 4 s (4×4×4 k-mesh) and 4 s (32 k-points) on 4 vCPUs (AMD EPYC).", "HSE06 single point with band energies (14 atoms, 4×4×4 k-mesh, bands at 1 k-point): 10 s on 16 vCPUs (AMD EPYC).", "HSE06 single point (42 atoms, 4 k-points, cell with vacuum): 23 s on 16 vCPUs (AMD EPYC).", "Together these used 14 vCPU-hours.", "These runs were for 5 cuts of its faces together."]}}